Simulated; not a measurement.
{"material": "amorphous TaYO₄ on 4H-SiC", "family": "amorphous insulators on GaN and silicon carbide", "design": {"channel": "4H-SiC", "host": "Y", "guest": "Ta", "share": 0.5, "nitrogen": 0}, "what": "band alignment of amorphous TaYO₄ on 4H-SiC(0001)", "method": "The line-up is the mean of 10 stacks in r²SCAN, and the insulator's edges are the median of 6 vibrating cells in dielectric-dependent PBE0. All were quenched with the learned potential PET-MAD. The channel's edges are HSE06's, with spin–orbit coupling. The code is our DFT code, but for the channel's lattice and spin–orbit shift and the permittivity, which are VASP's. The interfaces are abrupt, with no interlayer. A stack has a gap if r²SCAN gives it over 0.3 eV at its one k-point. The others are averaged in, and the barriers are unsound if they are the majority. The optical permittivity is from r²SCAN in VASP.", "check_against_measurements": {"summary": "Barriers for holes were compared with 18 photoemission values from three groups, mostly of simple oxides on GaN. A change of insulator within one group's values was 0.63 eV off, against 1.03 eV for predicting no change, but among the metal oxides alone it was hardly better than predicting no change. Barriers for electrons failed the same check (1.6 eV off, no better than no change), and oxynitrides, the interface's own dipole and the other properties are unchecked.", "properties": {"barrier for holes": {"bar": "missed, with an error in a change of 0.63 eV, where 0.5 was allowed and predicting no change gives 1.03", "least_change_taken_as_resolved": "0.65 eV"}}, "failed": {"barrier for electrons": "an error in a change of 1.63 eV, against a bar of 0.50 and 1.60 for predicting no change"}}, "known_limit": "Against 12 measured cases on GaN and SiC, ten of this method's conduction edges were within about 0.8 eV, as often high as low. MgO's was about 3 eV too low, and that of an oxide of Al and Ti 1.5 eV too high. So a change in the barrier for electrons between insulators was no better than predicting none.", "caveats": ["By our own rule, a cell is partly crystallised if its cations' strongest Bragg peak is over half a perfect crystal's. Glassy ones have 0.15 to 0.4 of it, and some lie between.", "The hybrid's gaps of these glasses can miss those of real films by about 2 eV either way. Silica's is 9.9 eV against a measured 8.9 (Afanas'ev and Stesmans, 2000), and MgO's barriers on GaN are 2.3 eV for holes and 0.1 for electrons, against a measured 1.2 and 2.8 (Supardan and colleagues, 2019)."], "percent_of_stacks_with_a_gap": 100.0, "channel_gap_ev": 3.137, "values": {"electron_barrier_ev": 0.308, "hole_barrier_ev": 2.484, "insulator_gap_ev": 5.929, "density_g_cm3": 6.546, "optical_permittivity": 3.909}, "standard_errors_of_sampling": {"electron_barrier_ev": 0.135, "hole_barrier_ev": 0.114, "insulator_gap_ev": 0.106, "density_g_cm3": 0.096, "optical_permittivity": 0.069}, "partly_crystallised_but_counted_with_the_rest": {"stacks": "0 of 10", "cells_of_the_glass": "0 of 6"}, "definitions": "The barrier for holes is the channel's valence edge less the insulator's, and that for electrons is the insulator's conduction edge less the channel's. By our own rule, the glass's valence edge passes over one filled level for every 20 anions, which in oxides usually puts it 0.2 to 0.7 eV under the highest, and with nitrogen can put it further. Its conduction edge passes over up to as many empty levels that are spread over fewer than ten atoms.", "run_times": ["r²SCAN and HSE06 on the channel's crystal in our DFT code (8 atoms): 8 s on 16 vCPUs (Intel Xeon).", "melt, quench and vibrations of the glass with PET-MAD, 6 runs (96 atoms): 1,339 to 1,531 s each on 4 vCPUs (AMD EPYC).", "r²SCAN relaxation of the glass in our DFT code, 6 runs (96 atoms): 94 to 526 s each on 16 vCPUs (AMD EPYC, Intel Xeon).", "levels of the glass in our DFT code, once with HSE06 and twice with dielectric-dependent PBE0, 6 runs (96 atoms): 187 to 313 s each on 16 vCPUs (AMD EPYC, Intel Xeon).", "melt and quench of the insulator on the channel with PET-MAD, 10 runs (270 atoms): 645 to 1,367 s each on 16 vCPUs (AMD EPYC, Intel Xeon).", "r²SCAN relaxation of the stack in our DFT code, 10 runs (366 atoms): 173 to 616 s each on 16 vCPUs (AMD EPYC, Intel Xeon)."]}